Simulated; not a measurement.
{"series": "The ions of IrX4, in the gas", "what_changes": "the ligand X", "about": "These values are gathered from the members' own records, and the series may have further members that aren't given here. A pair of members is compared in the methods that have both. The methods disagree on it if two put it in opposite orders, each by more than any stated margin, and it's otherwise too close to tell if one is within that margin. Signs are counted likewise. A percentage is null where the mean size is within the margin. Agreement between methods doesn't show that they're right.", "quantities": [{"quantity": "the vertical ionisation energy, in eV", "methods_and_checks": ["Single points in PySCF, in a triple-zeta basis with diffuse functions (quadruple zeta for CCSD(T)), on ωB97X-D3(BJ) structures, with a shared spin–orbit shift and, unless the value is vertical, zero-point energy. A member may never have been made. The check that follows covers only the members that are marked as within it. On 24 measured vertical ionisation energies of transition metals' compounds (d⁰ and d¹⁰ halides and oxides, metallocenes and two carbonyls), ωB97M-V is off by a mean of 0.22 eV (2.3%), which passes the limit of 5% that was set beforehand, as do its trends."], "members": [{"member": "IrF4 (X = F)", "ωB97M-V": 12.65, "PBE0-D3(BJ)": 12.33, "r²SCAN-D4": 12.05, "B2GP-PLYP-D3(BJ)": 12.35, "CCSD(T)": 12.54}, {"member": "IrCl4 (X = Cl)", "ωB97M-V": 11.04, "PBE0-D3(BJ)": 10.59, "r²SCAN-D4": 10.33, "B2GP-PLYP-D3(BJ)": 10.82, "CCSD(T)": 10.84}, {"member": "IrBr4 (X = Br)", "note": "The methods disagree on the spin of IrBr4: the quartet is lower in r²SCAN-D4, by up to 0.08 eV. The relaxed IrBr4 is taken as the doublet in every method. In ωB97M-V, IrBr4⁺ at the neutral's structure is a mixture of spins (⟨S²⟩ is 0.22, against 0.00 for a pure singlet), and no energy is corrected for that.", "ωB97M-V": 9.19, "PBE0-D3(BJ)": 8.91, "r²SCAN-D4": 8.65, "B2GP-PLYP-D3(BJ)": 8.7, "CCSD(T)": 8.9}, {"member": "IrI4 (X = I)", "note": "In ωB97M-V, IrI4⁺ at the neutral's structure is a mixture of spins (⟨S²⟩ is 0.33, against 0.00 for a pure singlet), and no energy is corrected for that.", "ωB97M-V": 8.45, "PBE0-D3(BJ)": 8.11, "r²SCAN-D4": 7.9, "B2GP-PLYP-D3(BJ)": 7.85, "CCSD(T)": 8.12}], "agreement": {"margin": 0.05, "all methods": {"on_each_member's_sign": {"agree": 4, "disagree": 0}, "on_each_pair's_order": {"agree": 6, "disagree": 0}}, "PBE0-D3(BJ) against ωB97M-V": {"on_each_member's_sign": {"agree": 4, "disagree": 0}, "on_each_pair's_order": {"agree": 6, "disagree": 0}, "mean_difference": -0.347, "mean_absolute_difference_as_percent_of_the_mean_size": 3.4, "mean_absolute_difference_in_changes_between_members_as_percent_of_their_mean_size": 3.7}, "r²SCAN-D4 against ωB97M-V": {"on_each_member's_sign": {"agree": 4, "disagree": 0}, "on_each_pair's_order": {"agree": 6, "disagree": 0}, "mean_difference": -0.6, "mean_absolute_difference_as_percent_of_the_mean_size": 5.8, "mean_absolute_difference_in_changes_between_members_as_percent_of_their_mean_size": 3.9}, "B2GP-PLYP-D3(BJ) against ωB97M-V": {"on_each_member's_sign": {"agree": 4, "disagree": 0}, "on_each_pair's_order": {"agree": 6, "disagree": 0}, "mean_difference": -0.402, "mean_absolute_difference_as_percent_of_the_mean_size": 3.9, "mean_absolute_difference_in_changes_between_members_as_percent_of_their_mean_size": 9.2}, "CCSD(T) against ωB97M-V": {"on_each_member's_sign": {"agree": 4, "disagree": 0}, "on_each_pair's_order": {"agree": 6, "disagree": 0}, "mean_difference": -0.232, "mean_absolute_difference_as_percent_of_the_mean_size": 2.3, "mean_absolute_difference_in_changes_between_members_as_percent_of_their_mean_size": 5.2}}}, {"quantity": "the adiabatic ionisation energy, in eV", "methods_and_checks": ["Single points in PySCF, in a triple-zeta basis with diffuse functions (quadruple zeta for CCSD(T)), on ωB97X-D3(BJ) structures, with a shared spin–orbit shift and, unless the value is vertical, zero-point energy. A member may never have been made. Each ion has the lowest form that any start reached. Other isomers weren't searched for, and may lie lower. The check that follows covers only the members that are marked as within it. On 23 measured adiabatic ionisation energies of transition metals' compounds (small oxides, carbonyls, Cp compounds and three monofluorides), ωB97M-V is off by a mean of 0.22 eV (2.9%), which passes the limit of 5% that was set beforehand, as do its trends."], "members": [{"member": "IrF4 (X = F)", "note": "CCSD(T) is unsure, since its triples move it by 0.69 eV for this value. The quintet of IrF4⁺ lies too close to its triplet to be sure of its spin. Its own record has more doubts.", "ωB97M-V": 12.26, "PBE0-D3(BJ)": 12.02, "r²SCAN-D4": 11.61, "B2GP-PLYP-D3(BJ)": 11.9, "CCSD(T)": 12.15}, {"member": "IrCl4 (X = Cl)", "ωB97M-V": 9.42, "PBE0-D3(BJ)": 9.33, "r²SCAN-D4": 9.23, "B2GP-PLYP-D3(BJ)": 9.13, "CCSD(T)": 9.37}, {"member": "IrBr4 (X = Br)", "note": "The methods disagree on the spin of IrBr4: the quartet is lower in r²SCAN-D4, by up to 0.08 eV. The relaxed IrBr4 is taken as the doublet in every method.", "ωB97M-V": 8.9, "PBE0-D3(BJ)": 8.65, "r²SCAN-D4": 8.45, "B2GP-PLYP-D3(BJ)": 8.47, "CCSD(T)": 8.7}, {"member": "IrI4 (X = I)", "ωB97M-V": 8.32, "PBE0-D3(BJ)": 7.99, "r²SCAN-D4": 7.79, "B2GP-PLYP-D3(BJ)": 7.78, "CCSD(T)": 8.0}], "agreement": {"margin": 0.05, "all methods": {"on_each_member's_sign": {"agree": 4, "disagree": 0}, "on_each_pair's_order": {"agree": 6, "disagree": 0}}, "PBE0-D3(BJ) against ωB97M-V": {"on_each_member's_sign": {"agree": 4, "disagree": 0}, "on_each_pair's_order": {"agree": 6, "disagree": 0}, "mean_difference": -0.228, "mean_absolute_difference_as_percent_of_the_mean_size": 2.3, "mean_absolute_difference_in_changes_between_members_as_percent_of_their_mean_size": 5.9}, "r²SCAN-D4 against ωB97M-V": {"on_each_member's_sign": {"agree": 4, "disagree": 0}, "on_each_pair's_order": {"agree": 6, "disagree": 0}, "mean_difference": -0.455, "mean_absolute_difference_as_percent_of_the_mean_size": 4.7, "mean_absolute_difference_in_changes_between_members_as_percent_of_their_mean_size": 11.8}, "B2GP-PLYP-D3(BJ) against ωB97M-V": {"on_each_member's_sign": {"agree": 4, "disagree": 0}, "on_each_pair's_order": {"agree": 6, "disagree": 0}, "mean_difference": -0.405, "mean_absolute_difference_as_percent_of_the_mean_size": 4.2, "mean_absolute_difference_in_changes_between_members_as_percent_of_their_mean_size": 6.6}, "CCSD(T) against ωB97M-V": {"on_each_member's_sign": {"agree": 4, "disagree": 0}, "on_each_pair's_order": {"agree": 6, "disagree": 0}, "mean_difference": -0.17, "mean_absolute_difference_as_percent_of_the_mean_size": 1.7, "mean_absolute_difference_in_changes_between_members_as_percent_of_their_mean_size": 7.3}}}, {"quantity": "the adiabatic electron affinity, in eV", "methods_and_checks": ["Single points in PySCF, in a triple-zeta basis with diffuse functions (quadruple zeta for CCSD(T)), on ωB97X-D3(BJ) structures, with a shared spin–orbit shift and, unless the value is vertical, zero-point energy. A member may never have been made. Each ion has the lowest form that any start reached. Other isomers weren't searched for, and may lie lower. The check that follows covers only the members that are marked as within it. On 36 measured adiabatic electron affinities of transition metals' compounds (mostly oxides and carbonyls, with only two halides), ωB97M-V is off by a mean of 0.20 eV (9.8%), which passes the limit of 12% that was set beforehand, as do its trends."], "members": [{"member": "IrF4 (X = F)", "ωB97M-V": 4.32, "PBE0-D3(BJ)": 4.08, "r²SCAN-D4": 3.83, "B2GP-PLYP-D3(BJ)": 4.22, "CCSD(T)": 4.31}, {"member": "IrCl4 (X = Cl)", "ωB97M-V": 4.83, "PBE0-D3(BJ)": 4.41, "r²SCAN-D4": 4.14, "B2GP-PLYP-D3(BJ)": 4.48, "CCSD(T)": 4.65}, {"member": "IrBr4 (X = Br)", "note": "The methods disagree on the spin of IrBr4: the quartet is lower in r²SCAN-D4, by up to 0.08 eV. The relaxed IrBr4 is taken as the doublet in every method.", "ωB97M-V": 4.58, "PBE0-D3(BJ)": 4.25, "r²SCAN-D4": 4.09, "B2GP-PLYP-D3(BJ)": 4.12, "CCSD(T)": 4.44}, {"member": "IrI4 (X = I)", "note": "The methods disagree on the spin of IrI4⁻: the singlet is lower in B2GP-PLYP-D3(BJ), by up to 0.05 eV. The relaxed IrI4⁻ is taken as the triplet in every method.", "ωB97M-V": 4.15, "PBE0-D3(BJ)": 3.84, "r²SCAN-D4": 3.69, "B2GP-PLYP-D3(BJ)": 3.54, "CCSD(T)": 3.89}], "agreement": {"margin": 0.05, "all methods": {"on_each_member's_sign": {"agree": 4, "disagree": 0}, "on_each_pair's_order": {"agree": 4, "disagree": 1, "too_close_to_tell": 1}}, "PBE0-D3(BJ) against ωB97M-V": {"on_each_member's_sign": {"agree": 4, "disagree": 0}, "on_each_pair's_order": {"agree": 6, "disagree": 0}, "mean_difference": -0.325, "mean_absolute_difference_as_percent_of_the_mean_size": 7.3, "mean_absolute_difference_in_changes_between_members_as_percent_of_their_mean_size": 24.3}, "r²SCAN-D4 against ωB97M-V": {"on_each_member's_sign": {"agree": 4, "disagree": 0}, "on_each_pair's_order": {"agree": 5, "disagree": 0, "too_close_to_tell": 1}, "mean_difference": -0.533, "mean_absolute_difference_as_percent_of_the_mean_size": 11.9, "mean_absolute_difference_in_changes_between_members_as_percent_of_their_mean_size": 30.0}, "B2GP-PLYP-D3(BJ) against ωB97M-V": {"on_each_member's_sign": {"agree": 4, "disagree": 0}, "on_each_pair's_order": {"agree": 5, "disagree": 1}, "mean_difference": -0.38, "mean_absolute_difference_as_percent_of_the_mean_size": 8.5, "mean_absolute_difference_in_changes_between_members_as_percent_of_their_mean_size": 71.3}, "CCSD(T) against ωB97M-V": {"on_each_member's_sign": {"agree": 4, "disagree": 0}, "on_each_pair's_order": {"agree": 6, "disagree": 0}, "mean_difference": -0.148, "mean_absolute_difference_as_percent_of_the_mean_size": 3.3, "mean_absolute_difference_in_changes_between_members_as_percent_of_their_mean_size": 34.3}}}, {"quantity": "the peak of the total cross section for ionisation by electrons, in Å²", "methods_and_checks": ["The binary-encounter-Bethe (BEB) model, on PySCF's Hartree–Fock orbitals with its threshold moved to DFT's ionisation energy, or on G₀W₀'s levels from ωB97X-D3(BJ). Both have core potentials beyond Ne. On 1 measured peak cross section of a transition metal's compound, BEB on Hartree–Fock's levels is off by 0.30 Å² (2.0%), but that is too few to judge."], "members": [{"member": "IrF4 (X = F)", "BEB on Hartree–Fock's levels": 7.47, "BEB on G₀W₀'s levels": 9.57}, {"member": "IrCl4 (X = Cl)", "BEB on Hartree–Fock's levels": 15.7, "BEB on G₀W₀'s levels": 19.3}, {"member": "IrBr4 (X = Br)", "note": "The methods disagree on the spin of IrBr4: the quartet is lower in r²SCAN-D4, by up to 0.08 eV. The relaxed IrBr4 is taken as the doublet in every method.", "BEB on Hartree–Fock's levels": 19.3, "BEB on G₀W₀'s levels": 23.3}, {"member": "IrI4 (X = I)", "BEB on Hartree–Fock's levels": 24.5, "BEB on G₀W₀'s levels": 29.1}], "agreement": {"BEB on G₀W₀'s levels against BEB on Hartree–Fock's levels": {"on_each_member's_sign": {"agree": 4, "disagree": 0}, "on_each_pair's_order": {"agree": 6, "disagree": 0}, "mean_difference": 3.58, "mean_absolute_difference_as_percent_of_the_mean_size": 21.4, "mean_absolute_difference_in_changes_between_members_as_percent_of_their_mean_size": 14.4}}}, {"quantity": "the mean static electronic polarisability, in Å³", "methods_and_checks": ["ωB97M-V without its VV10 term, in PySCF, with all electrons in x2c-TZVPPall and diffuse functions. The polarisability is the electronic part alone, from the dipole in small static fields. The check that follows covers only the members that are marked as within it. On 16 measured polarisabilities (of hydrides, halides, three metallocenes and OsO4), ωB97M-V is off by a mean of 0.31 Å³ (3.6%), which passes the limit of 6% that was set beforehand, as do its trends."], "members": [{"member": "IrF4 (X = F)", "ωB97M-V": 6.23}, {"member": "IrCl4 (X = Cl)", "ωB97M-V": 16.8}, {"member": "IrBr4 (X = Br)", "note": "The methods disagree on the spin of IrBr4: the quartet is lower in r²SCAN-D4, by up to 0.08 eV. The relaxed IrBr4 is taken as the doublet in every method.", "ωB97M-V": 20.9}, {"member": "IrI4 (X = I)", "ωB97M-V": 29.7}]}]}